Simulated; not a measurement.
{"formula": "Sr2MnN3", "space_group": "P-1", "property": "dielectric response", "method": {"name": "r²SCAN finite displacements for the vibrations and the Born charges, by forces and Berry phases, and HSE06 perturbation theory for the electronic permittivity, at 0 K, in its magnetic order", "program": "dft", "known_error": "In our tests of this method on magnetic insulators in which HSE06 gave a value, most of them with a U, the electronic permittivity was typically 5% from the measured one (12 crystals, whose mean errors reached 10%), and the static one typically 7% (15, many measured at room temperature, whose mean errors reached 21%)."}, "notes": ["Perturbation theory here doesn't take r²SCAN with spin, so the electronic permittivity is HSE06's, on the same structure.", "The indices and the reflectance, at normal incidence, hold well below the gap and above the vibrations, and the polarisability is by Clausius and Mossotti's relation. A single permittivity is a mean over directions, and the single index and the reflectance follow from the mean electronic permittivity. The principal indices are listed lowest first, and the birefringence is their spread.", "Tensors have x along a and y in the plane of a and b, and a Born tensor is that of the atom at its site's listed position, with a row for each direction of the field. An element's sites are numbered in the structure's order.", "The listed frequencies are harmonic, at Γ and transverse, with each degenerate set given once. Stability away from Γ wasn't calculated.", "The remaining notes are on the crystal's structure and ground state.", "r²SCAN can choose the wrong magnetic order, or give one to a crystal that really has none."], "caution": "Some of these results are doubtful; see the notes after them.", "values": {"static_permittivity": 18.7, "electronic_permittivity": 5.96, "ionic_permittivity": 12.8, "refractive_index": 2.44, "principal_refractive_indices": [2.174, 2.558, 2.57], "birefringence": 0.396, "reflectance_below_the_gap": 0.175, "electronic_polarisability_Å3_per_formula_unit": 13.8, "static_permittivity_tensor": [[15.7, 1.1, -0.7], [1.1, 24.1, -3.8], [-0.7, -3.8, 16.3]], "electronic_permittivity_tensor": [[4.75, -0.04, -0.19], [-0.04, 6.59, 0.02], [-0.19, 0.02, 6.53]], "born_charges_e": [{"site": "Sr1", "mean": 2.62, "tensor": [[2.63, -0.15, -0.21], [0.07, 2.47, 0.68], [-0.06, 0.45, 2.76]]}, {"site": "Sr2", "mean": 2.74, "tensor": [[2.35, 0.22, 0.13], [0.06, 3.19, -0.63], [0.03, -0.56, 2.67]]}, {"site": "Mn", "mean": 2.46, "tensor": [[0.8, -0.07, -0.06], [-0.04, 4.32, -1.07], [0.11, -0.94, 2.24]]}, {"site": "N1", "mean": -2.92, "tensor": [[-1.83, 0.49, 0.15], [0.31, -5.04, -0.41], [0.17, -0.45, -1.89]]}, {"site": "N2", "mean": -2.06, "tensor": [[-2.42, -0.46, -0.03], [-0.5, -1.91, 0.05], [-0.03, -0.04, -1.87]]}, {"site": "N3", "mean": -2.83, "tensor": [[-1.54, -0.02, 0], [0.1, -3.03, 1.38], [-0.24, 1.54, -3.92]]}], "infrared_active_frequencies_cm-1": [115, 118, 152, 162, 175, 205, 270, 281, 299, 389, 440, 590, 682, 695, 776], "permittivity_that_each_adds": [1.56, 0.83, 1.88, 2.41, 1.94, 1.6, 0.18, 0.02, 0.28, 0.25, 0.18, 0.15, 0.77, 0.38, 0.31], "other_optical_frequencies_cm-1": [96, 114, 123, 143, 155, 168, 175, 191, 238, 305, 336, 355, 366, 458, 544, 685, 736, 838], "highest_polar_longitudinal_frequency_cm-1": 852}, "structure": {"cell": {"a": 5.662, "b": 5.952, "c": 6.641, "alpha": 73.13, "beta": 68.42, "gamma": 64.2}, "sites": [["Sr", "2i", 0.0807, 0.1885, 0.1619], ["Sr", "2i", 0.3418, 0.5566, 0.301], ["Mn", "2i", 0.3632, 0.0587, 0.6805], ["N", "2i", 0.1488, 0.3604, 0.7368], ["N", "2i", 0.3054, 0.9285, 0.4904], ["N", "2i", 0.3846, 0.8373, 0.9109]], "relaxed_in": "r²SCAN", "starting_structure": "a guess, made by putting other elements into another crystal's structure, and relaxing or resizing it with learned potentials"}, "ground_state": {"method": "r²SCAN", "program": "dft", "energy_above_hull_meV_per_atom": 0, "magnetic_order": "antiferromagnetic"}, "notes_on_the_results": {"notes": ["Of the 12.8 that the ions add to the mean permittivity, 2.41 comes from the vibration at 162 cm⁻¹ (kinetic energy 50% Sr, 28% N and 22% Mn), 1.94 from that at 175 cm⁻¹ (48% Sr, 27% N and 25% Mn) and 1.88 from that at 152 cm⁻¹ (76% Sr and 16% N). The lowest vibration that adds 0.1 or more is at 115 cm⁻¹ (91% Sr), and adds 1.56. The polar vibrations' mean frequency, weighted by what each adds and taken over inverse squares, is 166 cm⁻¹.", "The lowest optical vibration's kinetic energy is 86% Sr and 11% N, and the highest one's 88% N and 11% Mn.", "Where the gap without exact exchange is narrow or closed, as it is here, HSE06's electronic permittivity can be far off.", "Whether it has a gap depends on its magnetic state, since it is a metal in at least one other that was tried.", "The structure's symmetry forbids piezoelectricity.", "For comparison, the crystal was relaxed again and calculated wholly in PBEsol, with a U of 3.9 eV on Mn. Its volume there is 1.6% smaller. Its gap on the k-mesh is then 0.59 eV. That gives a mean electronic permittivity of 8.05 and a static one of 22.4, with the lowest vibration at 96 cm⁻¹. That relaxation, and any run in PBEsol with phonons or Berry phases, count in this record's times, but not in its values.", "The remaining notes are on the crystal's structure and ground state.", "Without a U, the gap in r²SCAN of a compound with moments on an open d shell can be several times too narrow."]}, "run_times": {"this_property": ["r²SCAN finite-difference Γ-point phonons with their ground state (12 atoms, 210 k-points, spin-polarised): 18 min on 16 vCPUs (AMD EPYC).", "r²SCAN single point with Berry-phase polarisation, 37 runs (12 atoms, 294 k-points, spin-polarised): 24 to 84 s each on 16 vCPUs, summing to 21 min.", "HSE06 single point (12 atoms, 48 k-points, spin-polarised): 48 s on 16 vCPUs (AMD EPYC).", "HSE06 DFPT permittivity and Born charges with their ground state (12 atoms, 48 k-points, further k-points of its own for the field's response, spin-polarised): 8.0 min on 32 vCPUs (AMD EPYC).", "PBEsol+U single point, 4 runs (12 atoms, spin-polarised): from 10 s (36 k-points, light settings) to 20 s (48 k-points) on 4 vCPUs (AMD EPYC), summing to 63 s.", "PBEsol+U single point, 2 runs (12 atoms, spin-polarised): 20 s (210 k-points) and 30 s (256 k-points) on 16 vCPUs (AMD EPYC).", "PBEsol+U search for the lowest filling of the orbitals, 2 runs (12 atoms, 18 k-points, spin-polarised, light settings): 9 to 11 s each on 4 vCPUs (AMD EPYC).", "PBEsol+U relaxation (12 atoms, 100 k-points, spin-polarised, 5 steps): 24 s on 16 vCPUs (AMD EPYC).", "PBEsol+U single point with band energies, 3 runs (12 atoms, 210 k-points, spin-polarised): from 22 s (bands at 81 k-points) to 40 s (bands at 365 k-points) on 16 vCPUs (AMD EPYC), summing to 86 s.", "PBEsol+U DFPT Γ-point phonons, permittivity and Born charges with their ground state (12 atoms, 210 k-points, further k-points of its own for the field's response, spin-polarised): 4.7 min on 16 vCPUs (AMD EPYC).", "Together these used 17 vCPU-hours."]}}